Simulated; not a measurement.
{"formula": "Sr2Rh3", "space_group": "Cmce", "property": "plasma frequency and Fermi velocity", "method": {"name": "r²SCAN", "program": "The DFT code and BoltzTraP2 26.3.1", "known_error": "In our tests on 28 metals, its plasma frequencies missed the measured ones by 13% in the median and were mostly too high, most of all in the magnets Fe and FeSn, at 1.7 and 2.6 times the measured."}, "notes": ["BoltzTraP2 interpolated the bands from 1141 irreducible k-points. The sums over the Fermi surface are at 300 K, without spin–orbit coupling. The plasma frequency is Drude's, unscreened. All electrons are taken to have one mean free path λ, which isn't calculated. Correlations that make electrons heavier are left out."], "structure": {"cell": {"a": 5.405, "b": 10.492, "c": 7.911}, "sites": [["Sr", "8f", 0, 0.1578, 0.4021], ["Rh", "4a", 0, 0, 0], ["Rh", "8e", 0.25, 0.4156, 0.25]], "relaxed_in": "r²SCAN", "starting_structure": "a calculated one from the Open Quantum Materials Database"}, "values": {"plasma_frequency_eV": 3.03, "rms_fermi_velocity_1e5_m_per_s": 3.71, "resistivity_times_mean_free_path_1e-16_ohm_m2": 22.6, "lowest_plasma_frequency_eV": 1.27, "highest_plasma_frequency_eV": 4.36, "resistivity_times_mean_free_path_along_best_axis_1e-16_ohm_m2": 11.7, "resistivity_times_mean_free_path_along_worst_axis_1e-16_ohm_m2": 103}, "ground_state": {"method": "r²SCAN", "program": "dft", "energy_above_hull_meV_per_atom": 8, "magnetic_order": "none"}, "notes_on_the_results": {"notes": ["The plasma frequency is 4.36 eV along a, 2.62 along c and 1.27 along b, with a root mean square of 3.03. On their own k-mesh, these sums have 0.57 states per eV and atom at the Fermi level.", "The resistivity times λ is 11.7 × 10⁻¹⁶ Ω m² along a, 26.7 along c and 103 along b, with a harmonic mean of 22.6."]}, "run_times": {"this_property": ["r²SCAN single point with band energies, 7 runs (10 atoms, 240 k-points): from 12 s (bands at 75 k-points) to 35 s (bands at 1,141 k-points) on 16 vCPUs (AMD EPYC), summing to 2.3 min.", "BoltzTraP2, band interpolation and Boltzmann transport, 4 runs (10 atoms, 9 bands): from 2 s (75 irreducible k-points) to 8 s (1,141 irreducible k-points) on 4 vCPUs (AMD EPYC), summing to 16 s.", "Together these used 38 vCPU-minutes."]}}